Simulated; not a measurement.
{"formula": "Lu6Ge4O17", "space_group": "P2/c", "property": "barrier to an ion's migration", "of": {"ion": "Lu", "charge": 3, "mechanism": "vacancy", "path": "the easiest"}, "method": {"name": "r²SCAN in a supercell, on paths from nudged elastic bands in the learned potential PET-MAD", "program": "The DFT code, with UPET 0.3.1 and ASE 3.30 for the paths", "known_error": ""}, "notes": ["The barrier is the least energy, above the lowest form of one isolated vacancy, at which the hops that were found join into an endless path. The energy to make the vacancy, its binding to other defects, and zero-point motion are left out.", "The potential's own figures and the size corrections come from structures that the learned potential PET-MAD relaxed and DFT didn't. The potential was trained on r²SCAN, and has no notion of charge.", "Each energy has its own size correction, for the strain between the defect and its periodic copies, which the potential finds in a cell of 324 atoms. By a sum over point charges, the charge's interaction with its copies makes the barrier too high by about 1.0 eV divided by the static permittivity, which wasn't calculated.", "The limiting hop is that of DFT's path, and needn't be the one that sets the potential's own barrier.", "An element's sites are numbered in the order in which the structure lists them.", "The search follows a limited number of forms and hops, and can miss a lower path.", "Fixed settings of the search for hops, unless a run says otherwise: BFGS relaxes the defect's forms to 0.015 eV/Å or for 150 steps, whichever comes first. Each hop is first relaxed halfway along, in up to 5 of the roomiest ways past the atoms in between. Only hops that may bear on a barrier, and a few more, get a band, by one of those ways. Another way gets one only if its middle lies below that band's top, so a lower way can be missed. A band starts with 5 to 9 images between its ends, and has springs of 1 eV/Å² and the improved tangent. FIRE moves it to 0.3 eV/Å or for 25 steps, and then, with its top image climbing and looser limits for the others, to 0.04 eV/Å or for 80 steps. A band that passes a resting place is split there. A top image that hasn't settled is then moved on its own, by BFGS. A hop is given up if its ends relax to other places, if over 0.12 eV/Å is left on its top image, or if an atom jumps over 2.2 Å between images. In a larger cell BFGS relaxes each form and saddle to 0.01 eV/Å or for 110 steps, with a saddle kept from moving along its unstable mode, or along its band if none is found. It counts as lost there if its fastest atom's distance to one of its 4 nearest neighbours changes by over 0.3 Å. Any band still running 120 minutes into the search is stopped, and so is any relaxation at 180 minutes.", "Fixed settings of the denser bands in PET-MAD: up to 12 hops that still have no saddle, and may decide the easiest path or the barrier that was asked for, get such bands from two starts, and keep the lower. Those have 7 to 35 images between their ends, whatever number the run has set, and springs of 5 eV/Å². FIRE moves them whole for up to 250 steps, and only then do their top images climb, by BFGS. They are given up 220 minutes into the search, and in this potential the search's other two limits on time are 180 minutes longer than usual.", "Fixed settings of DFT's correction of a hop: it takes up to 10 quasi-Newton steps, which start from the potential's force constants and move no atom over 0.2 Å. They end once the next is predicted to change the energy by under 0.02 eV, or 0.06 after the last that is allowed, and that change is added. A saddle whose first forces reach 0.15 eV/Å (rms) is also tested by a step off it, if any step is left.", "The remaining notes are on the crystal's structure and ground state.", "The gap in r²SCAN is typically 20 to 30% too narrow, by our tests."], "structure": {"cell": {"a": 10.89, "b": 6.868, "c": 10.528, "beta": 111.58}, "sites": [["Lu", "4g", 0.073, 0.1617, 0.4266], ["Lu", "4g", 0.3304, 0.4053, 0.6946], ["Lu", "4g", 0.4515, 0.2533, 0.0256], ["Ge", "4g", 0.117, 0.3613, 0.8967], ["Ge", "4g", 0.2764, 0.0761, 0.229], ["O", "2e", 0, 0.5296, 0.25], ["O", "4g", 0.0549, 0.1558, 0.9488], ["O", "4g", 0.1286, 0.1426, 0.2482], ["O", "4g", 0.1461, 0.4477, 0.5128], ["O", "4g", 0.2573, 0.1122, 0.6119], ["O", "4g", 0.2597, 0.3239, 0.8623], ["O", "4g", 0.344, 0.2764, 0.1722], ["O", "4g", 0.4005, 0.0222, 0.3872], ["O", "4g", 0.4855, 0.4229, 0.6126]], "relaxed_in": "r²SCAN", "starting_structure": "a measured one from the Crystallography Open Database"}, "values": {"barrier_eV": 1.75, "path_crosses_the_crystal": "along [201]", "hops_calculated_in_DFT": [{"between": "Lu3 and Lu1", "length_Å": 4.8, "saddle_above_the_lowest_form_eV": 1.56}, {"between": "Lu3 and Lu3", "length_Å": 3.73, "saddle_above_the_lowest_form_eV": 1.72}, {"between": "Lu3 and Lu2", "length_Å": 3.48, "saddle_above_the_lowest_form_eV": 1.73}, {"between": "Lu1 and Lu1", "length_Å": 3.47, "direction": "in the ac plane", "saddle_above_the_lowest_form_eV": 1.75}, {"between": "Lu3 and Lu2", "length_Å": 3.4, "saddle_above_the_lowest_form_eV": 1.88}], "neighbours_of_the_moving_ion": {"at_the_limiting_saddle": "4 O at 2.02 to 2.25 Å", "nearest_other_atom_there": "O at 3.19 Å", "nearest_O_there_had_they_not_moved": "1.49 to 2.68 Å", "nearest_O_when_it_is_on_its_lattice_site": "6 at 2.18 to 2.29 Å"}, "size_correction_in_the_barrier_eV": -0.36, "by_the_learned_potential_alone": {"barrier_eV": 1.78, "energies_along_the_limiting_hop_without_size_correction_eV": [0.54, 0.73, 1.54, 2.28, 2.26, 2.27, 1.56, 0.75, 0.56], "limiting_hop_bows_by_Å": 0.8}}, "ground_state": {"method": "r²SCAN", "program": "dft", "energy_above_hull_meV_per_atom": 14, "magnetic_order": "none"}, "notes_on_the_results": {"notes": ["The supercell has 108 atoms and repeats every 12.0 Å, with the crystal's lattice held. The vacancy is made by removing Lu³⁺, against a uniform background charge, so no polaron goes with it. A real vacancy may take a lower charge than that.", "As the potential relaxes it, without DFT, the vacancy is lowest at Lu3. It is 0.42 eV higher at Lu2 and 0.43 eV higher at Lu1.", "The potential, which knows no charge, moves atoms of another element by over 0.7 Å, so DFT also started the charged vacancy without that move. The two starts ended differently. At its last step, settled or not, the one without the move lay about as low as the lowest form in r²SCAN.", "On the potential's vacancy and saddle, r²SCAN found forces of 0.12 eV/Å (rms). Relaxing them in r²SCAN moved atoms by up to 0.09 Å. That took 1 step for the vacancy and 1 step for the saddle.", "Of 14 candidate hops, the potential has a finished band for 13. With no correction for the cell's size, it has the limiting hop's top at 2.28 eV. The lowest hops that this calculation left to the potential are one from Lu3 to Lu2, of 4.02 Å, with its top at 2.11 eV; one from Lu2 to Lu2, of 3.44 Å in the ac plane, at 2.36 eV; one from Lu2 to Lu1, of 3.58 Å along ⟨111⟩, at 2.53 eV. Those with no finished band include one from Lu3 to Lu3, of 4.45 Å in the ac plane, whose roughly relaxed middle lies at 4.13 eV.", "By the potential alone, on structures that it relaxed and with its size corrections, joining hops into one network in the bc plane takes no more than its own easiest path.", "Joining hops into one network in all three directions takes 1.88 eV, by a calculation that rests partly on structures which only the potential relaxed.", "In the supercell the potential has 1.96 eV for the saddle that limits its own easiest path, and on the same structures, with no atom moved, a second potential, PET-OMat, has 1.98 eV."]}, "run_times": {"this_property": ["The learned potential PET-MAD, relaxations and nudged elastic bands for a vacancy's hops, then single points of the smaller cell in PET-OMat (107 atoms, at least 13 paths, minima and saddles relaxed again with 323 atoms): 39 min on 16 vCPUs (AMD EPYC).", "The learned potential PET-MAD, finite-difference Hessian to precondition DFT's steps, 7 runs (107 atoms): 89 s to 2.2 min each on 4 vCPUs, summing to 13 min.", "r²SCAN single point, 21 runs (107 atoms, 1 k-point, charged cell): 39 to 50 s each on 4 vCPUs, summing to 16 min.", "Together these used 12 vCPU-hours."]}}